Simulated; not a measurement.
{"property": "hyperfine couplings of a paramagnetic defect, as ESR and ENDOR would see them", "host": "wurtzite AlN", "formula": "AlN", "defect": "Y on a site of Al next to a vacancy of N", "symbol": "Y_Al–v_N", "charge": -1, "spin_S": "1", "method": "Every coupling is calculated by DFT, and not measured, in the plane-wave PAW program VASP 6.6.1 (a patched build), with the tensors as in Szász, Hornos, Marsman and Gali (Phys. Rev. B 88, 075202). Each is under its method's name: the screened hybrid HSE06; DD-PBE0, an unscreened hybrid with a share of 1/ε∞ = 0.236 of exact exchange (with ε∞ from r²SCAN in our DFT code); the meta-GGA r²SCAN; or the GGA PBEsol. With less exact exchange a trapped carrier tends to spread further. The cell has 160 sites, on r²SCAN's lattice from our DFT code, with the Γ point alone, a cutoff of 400 eV and the PAW files Al_GW, N and Y_sv. The starting structure and the spin came from an earlier search over sites, shapes and spins, in r²SCAN and HSE06 in our DFT code. HSE06 relaxed it at that spin, aiming at forces under 0.05 eV/Å. Each method was then made self-consistent at that one structure and spin, from HSE06's orbitals. To show the one k-point's error, which is probably smaller in the hybrids, PBEsol was also run on a 2×2×2 Monkhorst–Pack mesh. The contact term includes VASP's perturbative term for the core's polarisation at N, which VASP finds with a GGA's potential in every method. It leaves out the frozen core's polarisation at Al and Y. No zero-field splitting is given, since this method can't give one for spins on heavier atoms or on separate anions. The calculation is scalar-relativistic, with no spin–orbit coupling, and so has no g shift and no orbital term. It has no vibrations either. Nuclear spins, moments and abundances are from EasySpin's table, after Stone (IAEA INDC(NDS)-0658 and 0650).", "lab_check": "Couplings of a host's own d metal, or of a guest like it, with spin in its d shell are hardly checked, and may be as poor as those of other transition metals. For transition-metal guests' own nuclei, the method missed its check against 28 measured couplings: HSE06's median error in a coupling's size was 39%, with 8 within 30%. DD-PBE0's was 39%, r²SCAN's 51% and PBEsol's 48%. Even the 16 d³ and d⁵ ions of V to Fe, which have little orbital moment, were all too small in size in HSE06, by 30 to 57%. The 5 d⁷ and d⁸ ions of Co, Ni and Cu, whose orbital term is left out, were all too large, by 15 to 216%. For nuclei other than transition-metal guests' own, the method passed its check against 73 measured couplings of 45 centres: HSE06's median error in a coupling's size was 7%, with 65 within 30%. DD-PBE0's was 7%, r²SCAN's 10% and PBEsol's 19%. HSE06's median error in 16 measured quadrupole couplings' sizes was 8%, and 58 of 71 centres had the point group of their source's model. Signs weren't checked, and many of the measured values were read from abstracts or from others' tables. Another 8 measured centres have no finished calculation.", "known_error": "In tests in HSE06 on a few centres, the largest coupling of the atom with the most spin changed by up to 7% in a cell twice as large (5 centres, in SiC, AlN, Si₃N₄ and HfO₂), by up to 3% with a higher cutoff and finer grids (9 centres), and by under 1% when relaxed further (10). In the first two of those tests, weaker couplings changed by up to 11% and 6%. All of those were at the Γ point. For five more centres in smaller cells of InGaZnO₄, In₂O₃ and ZnO, three of them at a mean-value point, the higher cutoff and finer grids changed none by over 4%. In narrower gaps the spin reaches further, and the errors are larger: for Se⁺ in Si, in PBEsol, 512 sites on a mesh changed the nearest Si's coupling by about 20%, and a weaker one by over a factor of two. Each PAW file was tested on a few small radicals or free ions, against all-electron X2C in PySCF in the same functional, with the coupling's operator by our own code. Each isotope below has VASP's error in a for the worst test with s-like spin, and for the worst with pure p or d spin, whose a comes from polarisation alone, where there was such a test. Those errors are percentages of the all-electron HSE06 value, and a positive one lies on the side away from zero. With p or d spin, much of r²SCAN's and PBEsol's difference from HSE06 in a is this error in the core's treatment, so b and the atoms' spins compare the functionals more fairly. The field gradients weren't tested in that way. Quadrupole couplings of B, Zn, Ga, Ge and In may be somewhat off. Searching 61 defects again, with three times the random moves, found a lower state at 7 of their 183 stable charges (4%).", "definitions": "Couplings are for H = S·A·I, with the state's whole spin S, and include the sign of the isotope's magnetic moment. The isotropic part a is the contact term. The axial part b is half of the dipolar principal value of largest size, so an axial tensor has a + 2b along its axis and a − b across it. At g = 2, 28.0 MHz splits a line by 1 mT. Vzz is the electric field gradient's principal value of largest size, and η is |Vxx − Vyy|/|Vzz|. In the methods other than HSE06, b and Vzz are from the principal values whose axes lie nearest to HSE06's. An atom's spin is the net spin, in electrons, of all the space that is nearer to it than to any other atom, so a vacancy's is shared among its neighbours. The parts by angular momentum are those within its PAW sphere, which misses much of a diffuse orbital and can take in some of a neighbour's. Places are in Å from the defect's middle. They and the axes are in the Cartesian frame of the primitive cell below. A small v is a vacancy.", "notes": ["Another state, with S = 0, was relaxed too, and in HSE06 lies 0.06 eV above this one, which is too close to tell which is the ground state.", "Spin lies in the d shell of Y. Except in high-spin d⁵ and octahedral d³, the missing orbital term can change its couplings by up to a factor of three, or even their sign.", "The quadrupole coupling of Al may be somewhat too small, through its PAW file."], "structure_in_HSE06": {"in_words": "One Y lies on a 4-fold site of Al, with 4 N at 2.20 to 2.89 Å and 1 Al at 2.85 Å. A 4-fold site of N is empty, 1.67 Å from the Y.", "atoms_as_element_x_y_z_spin": ["Y -0.70 0.40 0.22 0.49", "Al 2.21 0.47 0.37 0.27", "Al 0.70 -2.16 0.37 0.27", "Al 0.74 -0.43 -2.10 0.28", "N -2.62 -0.54 -0.30 0.02", "N -0.84 2.54 -0.30 0.02", "N -0.86 0.49 2.47 0.02"]}, "spin_on_all_atoms_by_element": {"HSE06": {"Al": 1.03, "N": 0.48, "Y": 0.49}, "DD-PBE0": {"Al": 1.03, "N": 0.48, "Y": 0.49}, "r²SCAN": {"Al": 1.01, "N": 0.5, "Y": 0.49}, "PBEsol": {"Al": 1.02, "N": 0.51, "Y": 0.47}, "PBEsol on the mesh": {"Al": 1.02, "N": 0.51, "Y": 0.47}}, "isotopes": {"⁸⁹Y": {"I": "1/2", "γ/2π_MHz/T": -2.095, "natural_abundance_percent": 100.0, "tests_on_radicals": {"with pure d spin": "none", "with s-like spin": {"all_electron_a_in_HSE06_MHz": -782, "VASP's_error_percent": {"HSE06": 3, "r²SCAN": 4, "PBEsol": 3}}, "VASP's_error_in_b_in_HSE06_percent": 8}}, "²⁷Al": {"I": "5/2", "γ/2π_MHz/T": 11.103, "Q_barn": 0.1466, "natural_abundance_percent": 100.0, "tests_on_radicals": {"with s-like spin": {"all_electron_a_in_HSE06_MHz": 640, "VASP's_error_percent": {"HSE06": -1, "r²SCAN": -5, "PBEsol": 0}}, "with pure p spin": {"all_electron_a_in_HSE06_MHz": -118, "VASP's_error_percent": {"HSE06": 4, "r²SCAN": 11, "PBEsol": -4}}, "VASP's_error_in_b_in_HSE06_percent": 0}}, "¹⁴N": {"I": "1", "γ/2π_MHz/T": 3.078, "Q_barn": 0.02044, "natural_abundance_percent": 99.632, "tests_on_radicals": {"with s-like spin": {"all_electron_a_in_HSE06_MHz": 127, "VASP's_error_percent": {"HSE06": 2, "r²SCAN": 13, "PBEsol": 5}}, "with pure p spin": {"all_electron_a_in_HSE06_MHz": 26.2, "VASP's_error_percent": {"HSE06": 6, "r²SCAN": 67, "PBEsol": 22}}, "VASP's_error_in_b_in_HSE06_percent": 3}}}, "about_the_shells": "No symmetry was imposed on the runs. The approximate point group has those of the crystal's operations that keep the nearby atoms within 0.07 Å (0.2 Å in a flexible network, if its bonds match), and the main spins and their couplings within 15%, in HSE06 or on a mesh if one was run. Spins and tensors are averaged over it, since the supercell and its k-point often have less symmetry than the defect. Where they split like nuclei by more than that, the group found is too low. A shell is the nuclei of one element that lie about as far from the defect's middle and whose principal values match within about 5% of the largest, by symmetry or by chance. Its values are their mean, and its place, neighbours and axis are those of one of them. Only the defect's own atoms, those with the most spin and the most strongly coupled are given, and none that lies nearly as close to the defect's image in the next cell. The values are for one frozen structure, whose spin can be gathered on fewer atoms than ESR finds. A real centre that hops or tunnels between like distortions shows their average, and one on another of the host's sites may differ.", "approximate_point_group": "Cs", "shells": [{"nucleus": "⁸⁹Y", "count": 1, "role": "the defect's own and the one with the most spin in HSE06", "place_Å": "-0.70 0.40 0.22", "neighbours": "4 N at 2.20 to 2.89 Å", "spin_on_each_atom": {"HSE06": 0.491, "DD-PBE0": 0.489, "r²SCAN": 0.487, "PBEsol": 0.467, "PBEsol on the mesh": 0.465}, "spin_in_its_sphere_in_HSE06": {"s": 0.008, "p": 0.137, "d": 0.362, "f": 0.012}, "isotropic_a_MHz": {"HSE06": -11.3, "DD-PBE0": -11.1, "r²SCAN": -15.7, "PBEsol": -6.78, "PBEsol on the mesh": -6.88}, "axial_b_MHz": {"HSE06": -3.52, "DD-PBE0": -3.52, "r²SCAN": -3.43, "PBEsol": -3.45, "PBEsol on the mesh": -3.52}, "principal_values_in_HSE06_MHz": [-18.3, -10.5, -5.07], "axis_of_b_in_HSE06": "0.50 0.87 0.00"}, {"nucleus": "²⁷Al", "count": 2, "place_Å": "2.21 0.47 0.37", "from_the_nearest_atom_with_the_most_spin_Å": 2.91, "neighbours": "3 N at 1.90 to 1.95 Å", "spin_on_each_atom": {"HSE06": 0.269, "DD-PBE0": 0.269, "r²SCAN": 0.266, "PBEsol": 0.257, "PBEsol on the mesh": 0.257}, "spin_in_its_sphere_in_HSE06": {"s": 0.034, "p": 0.048, "d": 0.013}, "isotropic_a_MHz": {"HSE06": 152, "DD-PBE0": 151, "r²SCAN": 152, "PBEsol": 146, "PBEsol on the mesh": 147}, "axial_b_MHz": {"HSE06": 9.11, "DD-PBE0": 9.09, "r²SCAN": 9.23, "PBEsol": 8.27, "PBEsol on the mesh": 8.21}, "principal_values_in_HSE06_MHz": [170, 145, 140], "axis_of_b_in_HSE06": "0.96 0.21 0.16", "quadrupole_coupling_eQVzz/h_MHz": {"HSE06": -4.32, "DD-PBE0": -4.3, "r²SCAN": -4.4, "PBEsol": -3.92, "PBEsol on the mesh": -3.85}, "η_in_HSE06": 0.26}, {"nucleus": "²⁷Al", "count": 1, "place_Å": "0.74 -0.43 -2.10", "from_the_nearest_atom_with_the_most_spin_Å": 2.85, "neighbours": "3 N at 1.90 to 1.95 Å", "spin_on_each_atom": {"HSE06": 0.281, "DD-PBE0": 0.28, "r²SCAN": 0.281, "PBEsol": 0.266, "PBEsol on the mesh": 0.265}, "spin_in_its_sphere_in_HSE06": {"s": 0.03, "p": 0.052, "d": 0.014}, "isotropic_a_MHz": {"HSE06": 138, "DD-PBE0": 138, "r²SCAN": 140, "PBEsol": 127, "PBEsol on the mesh": 128}, "axial_b_MHz": {"HSE06": 9.51, "DD-PBE0": 9.48, "r²SCAN": 9.59, "PBEsol": 8.56, "PBEsol on the mesh": 8.46}, "principal_values_in_HSE06_MHz": [157, 131, 125], "axis_of_b_in_HSE06": "-0.22 0.12 0.97", "quadrupole_coupling_eQVzz/h_MHz": {"HSE06": 5.21, "DD-PBE0": 5.21, "r²SCAN": 5.14, "PBEsol": 5.06, "PBEsol on the mesh": 5.02}, "η_in_HSE06": 0.14}, {"nucleus": "²⁷Al", "count": 2, "place_Å": "3.82 3.20 0.37", "from_the_nearest_atom_with_the_most_spin_Å": 5.32, "neighbours": "4 N at 1.86 to 1.90 Å", "spin_on_each_atom": {"HSE06": 0.011, "DD-PBE0": 0.011, "r²SCAN": 0.012, "PBEsol": 0.012, "PBEsol on the mesh": 0.012}, "spin_in_its_sphere_in_HSE06": {"s": 0.004, "p": 0.004, "d": 0.001}, "isotropic_a_MHz": {"HSE06": 15.3, "DD-PBE0": 15.4, "r²SCAN": 16.5, "PBEsol": 17.1, "PBEsol on the mesh": 17.4}, "axial_b_MHz": {"HSE06": 1.02, "DD-PBE0": 1.02, "r²SCAN": 1.08, "PBEsol": 1.03, "PBEsol on the mesh": 1.02}, "principal_values_in_HSE06_MHz": [17.3, 14.4, 14.2], "axis_of_b_in_HSE06": "0.86 0.29 0.43", "quadrupole_coupling_eQVzz/h_MHz": {"HSE06": 2.29, "DD-PBE0": 2.29, "r²SCAN": 2.24, "PBEsol": 2.2, "PBEsol on the mesh": 2.17}, "η_in_HSE06": 0.87}, {"nucleus": "¹⁴N", "count": 2, "place_Å": "-0.88 -3.13 -0.21", "from_the_nearest_atom_with_the_most_spin_Å": 3.56, "neighbours": "4 Al at 1.87 to 1.94 Å", "spin_on_each_atom": {"HSE06": 0.064, "DD-PBE0": 0.064, "r²SCAN": 0.066, "PBEsol": 0.063, "PBEsol on the mesh": 0.063}, "spin_in_its_sphere_in_HSE06": {"s": 0.009, "p": 0.032}, "isotropic_a_MHz": {"HSE06": 13.7, "DD-PBE0": 13.7, "r²SCAN": 14.8, "PBEsol": 13.0, "PBEsol on the mesh": 13.5}, "core's_part_of_a_in_HSE06_MHz": -0.97, "axial_b_MHz": {"HSE06": 1.27, "DD-PBE0": 1.28, "r²SCAN": 1.35, "PBEsol": 1.22, "PBEsol on the mesh": 1.21}, "principal_values_in_HSE06_MHz": [16.3, 12.5, 12.4], "axis_of_b_in_HSE06": "0.34 0.94 0.00", "quadrupole_coupling_eQVzz/h_MHz": {"HSE06": -0.22, "DD-PBE0": -0.22, "r²SCAN": -0.2, "PBEsol": -0.21, "PBEsol on the mesh": -0.2}, "η_in_HSE06": 0.69}, {"nucleus": "¹⁴N", "count": 2, "place_Å": "2.29 0.51 2.31", "from_the_nearest_atom_with_the_most_spin_Å": 3.65, "neighbours": "4 Al at 1.86 to 1.95 Å", "spin_on_each_atom": {"HSE06": 0.06, "DD-PBE0": 0.06, "r²SCAN": 0.062, "PBEsol": 0.059, "PBEsol on the mesh": 0.059}, "spin_in_its_sphere_in_HSE06": {"s": 0.009, "p": 0.032}, "isotropic_a_MHz": {"HSE06": 12.9, "DD-PBE0": 12.9, "r²SCAN": 14.2, "PBEsol": 11.8, "PBEsol on the mesh": 12.2}, "core's_part_of_a_in_HSE06_MHz": -0.99, "axial_b_MHz": {"HSE06": 1.27, "DD-PBE0": 1.28, "r²SCAN": 1.35, "PBEsol": 1.21, "PBEsol on the mesh": 1.18}, "principal_values_in_HSE06_MHz": [15.4, 11.7, 11.6], "axis_of_b_in_HSE06": "0.59 0.27 0.76", "quadrupole_coupling_eQVzz/h_MHz": {"HSE06": 0.13, "DD-PBE0": 0.12, "r²SCAN": 0.13, "PBEsol": 0.15, "PBEsol on the mesh": 0.13}, "η_in_HSE06": 0.67}, {"nucleus": "¹⁴N", "count": 1, "place_Å": "-0.88 0.51 -2.66", "from_the_nearest_atom_with_the_most_spin_Å": 2.89, "neighbours": "4 Al at 1.91 to 1.95 Å and 1 Y at 2.89 Å", "spin_on_each_atom": {"HSE06": 0.057, "DD-PBE0": 0.057, "r²SCAN": 0.059, "PBEsol": 0.055, "PBEsol on the mesh": 0.055}, "spin_in_its_sphere_in_HSE06": {"s": 0.007, "p": 0.026}, "isotropic_a_MHz": {"HSE06": 10.5, "DD-PBE0": 10.5, "r²SCAN": 11.8, "PBEsol": 9.08, "PBEsol on the mesh": 9.39}, "core's_part_of_a_in_HSE06_MHz": -0.84, "axial_b_MHz": {"HSE06": 0.91, "DD-PBE0": 0.91, "r²SCAN": 0.96, "PBEsol": 0.82, "PBEsol on the mesh": 0.78}, "principal_values_in_HSE06_MHz": [12.3, 9.82, 9.42], "axis_of_b_in_HSE06": "0.62 -0.36 0.69", "quadrupole_coupling_eQVzz/h_MHz": {"HSE06": 0.39, "DD-PBE0": 0.39, "r²SCAN": 0.4, "PBEsol": 0.42, "PBEsol on the mesh": 0.4}, "η_in_HSE06": 0.03}, {"nucleus": "¹⁴N", "count": 2, "place_Å": "0.71 -2.22 -2.74", "from_the_nearest_atom_with_the_most_spin_Å": 4.2, "neighbours": "4 Al at 1.88 to 1.91 Å", "spin_on_each_atom": {"HSE06": 0.032, "DD-PBE0": 0.032, "r²SCAN": 0.033, "PBEsol": 0.034, "PBEsol on the mesh": 0.033}, "spin_in_its_sphere_in_HSE06": {"s": 0.004, "p": 0.018}, "isotropic_a_MHz": {"HSE06": 6.49, "DD-PBE0": 6.5, "r²SCAN": 6.92, "PBEsol": 6.3, "PBEsol on the mesh": 6.41}, "core's_part_of_a_in_HSE06_MHz": -0.56, "axial_b_MHz": {"HSE06": 0.79, "DD-PBE0": 0.79, "r²SCAN": 0.82, "PBEsol": 0.78, "PBEsol on the mesh": 0.76}, "principal_values_in_HSE06_MHz": [8.07, 5.76, 5.65], "axis_of_b_in_HSE06": "-0.22 0.54 0.81", "quadrupole_coupling_eQVzz/h_MHz": {"HSE06": 0.12, "DD-PBE0": 0.12, "r²SCAN": 0.12, "PBEsol": 0.11, "PBEsol on the mesh": 0.12}, "η_in_HSE06": 0.89}], "agreement_between_methods": {"about": "Each is against HSE06. The overlap is 1 − Σ|s − s′|/Σ(|s| + |s′|) over all atoms, and is 1 where their spins are the same. The counts and the mean are over the shells above that have a principal value of 5 MHz or more in HSE06, and the mean is of the changes' sizes, in the principal value whose axis lies nearest to that of HSE06's largest. DD-PBE0 has nearly HSE06's share of exact exchange in this host, so their agreement is little test.", "DD-PBE0": {"overlap_of_the_atoms'_spins": 1.0, "shells_with_the_same_sign_of_a": "8 of 8", "same_strongest_shell": true, "mean_change_in_the_largest_principal_value_percent": 0}, "r²SCAN": {"overlap_of_the_atoms'_spins": 0.99, "shells_with_the_same_sign_of_a": "8 of 8", "same_strongest_shell": true, "mean_change_in_the_largest_principal_value_percent": 8}, "PBEsol": {"overlap_of_the_atoms'_spins": 0.97, "shells_with_the_same_sign_of_a": "8 of 8", "same_strongest_shell": true, "mean_change_in_the_largest_principal_value_percent": 9}}, "host_crystal": {"space_group": "P6_3mc", "primitive_cell_Å": ["3.1071 0.0000 0.0000", "-1.5536 2.6908 0.0000", "0.0000 0.0000 4.9789"], "supercell_matrix": [[-4, 0, 0], [1, -2, 2], [2, 5, 0]], "nearest_image_Å": 12.4}, "run_times": ["a rough start in PBEsol or PBEsol+U, an HSE06 relaxation, and the couplings in HSE06 and then in the three other methods, and in PBEsol on a mesh, in VASP (159 atoms): 2,006 s on 16 vCPUs (Intel Xeon).", "a rough start in PBEsol or PBEsol+U and an HSE06 relaxation of the other state, in VASP (159 atoms): 1,708 s on 16 vCPUs (AMD EPYC)."]}